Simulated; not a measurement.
{"material": "amorphous Si₈₈Ti₇Al₅ oxide", "nominal_atomic_percent": {"Al": 1.68, "O": 66.39, "Si": 29.58, "Ti": 2.35}, "how_its_cells_were_made": "The learned potential PET-MAD-S 1.6 cooled 6 melts of about 101 atoms (starting temperature 4400 to 4500 K) at 97 to 99 K/ps, with its pressure corrected to DFT's, to 45% of their starting temperature, and then to 300 K in a few ps. VASP, in r²SCAN+rVV10 without spin, then relaxed each glass's atoms and volume at 0 K. Springs kept the hot anions from pairing. So fast a quench leaves more disorder than a real glass has, and the composition may really crystallise or unmix.", "cells": 6, "density": {"method": "The volume that VASP's r²SCAN+rVV10 gave after the learned potential's quench.", "known_error": "It was 4% from the measured density (root mean square) in 45 oxide glasses and dense films.", "g_per_cm3": 2.32}, "thermal_conductivity": {"method": "Calculated by the harmonic theory of Allen and Feldman, in r²SCAN+rVV10 without spin, by our plane-wave PAW DFT code. That relaxed each cell's atoms again at its volume, to 0.003 eV/Å, and found its force constants by perturbation theory, at 500 eV and Γ. They were interpolated to 4×4×4 wavevectors, with the long-ranged forces of the Born charges. A mode's diffusivity sums its couplings to the others by the heat flux, and we gave that sum's delta function a Gaussian's standard deviation of 1.5 meV, which is four spacings of the lower half of the modes. The modes have Bose–Einstein statistics, and the structure is frozen at every temperature. Anharmonicity, the long free paths of sound waves, any electrons' heat and a film's interfaces are left out.", "known_error": "It usually reads low, and it failed its check on films. For about 55 bulk oxide glasses at room temperature, it gave a median 0.8 of the measured value, and 0.65 to 1.1 for eight in ten. About a quarter of those were measured as diffusivities, which we multiplied by our own heat capacities. For 19 oxide and nitride films the median was 0.8 too, but that range was 0.5 to 1.6, and it predicted the changes between one laboratory's films no better than assuming none. In–Zn and In–Ga–Zn oxides read 0.45 to 0.75, and no oxide of Hf or Zr could be checked. Other temperatures are nearly unchecked, and the cold values can be much lower still, as Si₃N₄'s was at 100 K.", "numerical_tests": "In tests on three to fourteen oxide cells each, other k-points, a higher cutoff or HSE06 moved the value at 300 K by under 2%. Twice the atoms moved Al₂O₃'s by 2%, and SiO₂'s by −1 ± 8%. VASP's force constants, with our own sum, agreed within 3% in two cells.", "cautions": ["Some of these results are doubtful; see the notes after them."], "at_300_k_w_per_m_k": 0.927, "its_standard_error_over_the_cells": 0.02, "by_cell_at_300_k_w_per_m_k": {"1": 0.972, "2": 0.901, "3": 0.989, "4": 0.915, "5": 0.902, "6": 0.885}, "thermal_diffusivity_at_300_k_mm2_per_s": 0.548, "by_temperature_w_per_m_k": {"100 K": 0.467, "150 K": 0.647, "200 K": 0.771, "250 K": 0.86, "300 K": 0.927, "400 K": 1.02, "500 K": 1.08, "600 K": 1.12}, "notes_on_the_results": {"cautions": ["In cells 2 and 5, some interpolated modes away from Γ are imaginary, and are left out."]}}, "minimum_thermal_conductivity": {"method": "Cahill and Pohl's formula, for comparison, with the speeds of sound from Voigt's averages of VASP's r²SCAN+rVV10 elastic constants. For those a learned potential proposed how the ions follow a strain.", "known_error": "For about 75 oxides and nitrides, the value at 300 K was a median 1.0 times the measured one, and 0.7 to 1.6 for eight in ten. Such cells' Young's moduli average about a fifth under the measured ones, so the speeds are probably a tenth low.", "longitudinal_and_transverse_speeds_km_per_s": [5.76, 3.44], "at_300_k_w_per_m_k": 1.0, "at_high_temperature_w_per_m_k": 1.2}, "thermodynamics": {"method": "Our harmonic sums over the same r²SCAN+rVV10 modes of our DFT code, at constant volume.", "known_error": "They weren't checked against measurements. They leave out anharmonicity, expansion, the glass transition and the configurational entropy.", "heat_capacity_j_per_g_k": {"100 K": 0.262, "150 K": 0.411, "200 K": 0.536, "250 K": 0.641, "300 K": 0.73, "400 K": 0.865, "500 K": 0.957, "600 K": 1.02}, "vibrational_entropy_at_300_k_j_per_k_and_mole_of_atoms": 14.4, "zero_point_energy_mev_per_atom": 102.0}, "vibrations": {"method": "Our sums over the same harmonic r²SCAN+rVV10 modes and Allen–Feldman diffusivities of our DFT code, with the cells pooled. A participation ratio is 1 where all atoms share a mode's energy equally.", "known_error": "They weren't checked against measurements. In four cells of various glasses, VASP's wavenumbers agreed within about 5 cm⁻¹ (root mean square). So small a cell describes the lowest band poorly, and overstates a localised mode's participation ratio.", "columns": ["per cent of the modes", "their mean diffusivity in mm²/s", "per cent of the conductivity at 300 K", "their mean participation ratio at Γ", "per cent of the infrared intensity at Γ, by the Born charges of every cell"], "by_wavenumber_per_cm": {"0 to 100": [6.3, 0.966, 18.4, 0.48, 0.0], "100 to 200": [11.4, 0.826, 27.4, 0.52, 0.3], "200 to 300": [12.2, 0.649, 21.4, 0.48, 1.0], "300 to 400": [13.6, 0.451, 14.8, 0.49, 4.2], "400 to 500": [11.6, 0.317, 7.8, 0.45, 10.6], "500 to 600": [5.3, 0.309, 2.9, 0.39, 3.1], "600 to 700": [5.1, 0.353, 2.6, 0.36, 3.1], "700 to 800": [6.8, 0.267, 2.1, 0.29, 5.6], "800 to 900": [6.4, 0.165, 1.0, 0.22, 7.3], "900 to 1000": [3.7, 0.083, 0.2, 0.08, 14.3], "1000 to 1100": [8.0, 0.154, 0.6, 0.19, 36.5], "1100 to 1200": [7.3, 0.27, 0.7, 0.22, 11.6], "1200 to 1300": [2.3, 0.218, 0.1, 0.11, 2.3]}}, "dielectric_response": {"method": "Perturbation theory in r²SCAN+rVV10 by our DFT code, on a shifted 2×2×2 mesh, with the ions' part from the harmonic modes at Γ. One soft mode can dominate that part in a cell, so these are medians over every cell.", "known_error": "These weren't themselves checked against measurements. In 356 oxide cells both constants were a median 2% above those of a method in VASP, whose static constant erred by about 25% against measured oxides. That one was 1.6 to 1.8 times too high for five of nine films with much La or Zr, and only 0.4 to 0.6 of the four highest measured constants, those of Nb₂O₅, SrTa₂O₆, LaLuO₃ and a bismuth borate.", "electronic_dielectric_constant": 2.29, "static_dielectric_constant": 4.36, "mean_born_charges_e": {"Al": 2.49, "O": -1.66, "Si": 3.28, "Ti": 3.7}}, "run_times": ["r²SCAN+rVV10 relaxation, perturbation theory with a field and Allen–Feldman sums in our DFT code, 6 runs (99 to 101 atoms): 426 to 521 s each on 16 vCPUs (AMD EPYC)."]}